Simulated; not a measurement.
{"formula": "C14H26CoO6", "space_group": "P-1", "property": "magnetic ordering temperature, exchange couplings and magnons", "method": {"name": "r²SCAN+rVV10 fit to collinear orders' energies, with a classical Monte Carlo", "program": "The DFT code and UppASD 6.0.2", "known_error": "On insulators in our tests, it came within a quarter of the measured ordering temperature for 8 of 17, and was mostly too high."}, "notes": ["These values belong to the calculated collinear order, which may well not be the real one, and another order would have others.", "The couplings are from the energies of collinear orders, with the relaxed crystal held. 14 runs were made, in cells of up to 94 atoms. The k-meshes have 16 to 18 points.", "The model leaves out anisotropy, which can hold a collinear order against a small gain.", "The Curie–Weiss temperature is much rougher than an ordering temperature, and can have the wrong sign where couplings compete.", "A coupling's neighbours are the number of such pairs that an atom of its first site has, on average.", "With the same couplings, quantum spins S would have mean-field and Curie–Weiss temperatures (S + 1)/S times as large as these classical ones.", "The remaining notes are on the crystal's structure and ground state.", "Without a U, the gap in r²SCAN+rVV10 of a compound with moments on an open d shell can be several times too narrow.", "r²SCAN+rVV10 can choose the wrong magnetic order, or give one to a crystal that really has none."], "caution": "Some of these results are doubtful; see the notes after them.", "values": {"curie_temperature_K": null, "mean_field_temperature_K": null, "curie_weiss_temperature_K": -0.69, "model_keeps_the_order": false, "magnon_bandwidth_meV": null, "mean_spins_with_what_they_induce_μB": {"Co": 3.0}, "chief_couplings": [{"pair": "Co–Co", "distance_Å": 5.24, "neighbours": 2, "J_meV": -0.09}, {"pair": "Co–Co", "distance_Å": 8.73, "neighbours": 2, "J_meV": 0.0}]}, "structure": {"cell": {"a": 5.236, "b": 8.725, "c": 8.949, "alpha": 74.57, "beta": 80.57, "gamma": 77.87}, "sites": [["Co", "1a", 0, 0, 0], ["H", "2i", -0.0303, 0.4738, 0.6767], ["H", "2i", 0.2165, 0.786, 0.5], ["H", "2i", 0.1778, 0.1892, 0.2655], ["H", "2i", 0.2071, 0.5692, 0.815], ["H", "2i", 0.2526, 0.4585, 1.0093], ["H", "2i", 0.2629, 0.5802, 0.4914], ["H", "2i", 0.24, 0.9097, 0.6818], ["H", "2i", 0.2967, 0.147, 0.4491], ["H", "2i", 0.3736, 0.3166, 0.3012], ["H", "2i", 0.44, 0.0383, 0.7083], ["H", "2i", 0.4941, 0.7046, 0.3882], ["H", "2i", 0.4942, 0.4222, 0.8571], ["H", "2i", 0.502, 0.8506, 0.9505], ["C", "2i", -0.008, 0.3529, 0.7512], ["C", "2i", 0.1369, 0.7573, 0.284], ["C", "2i", 0.1521, 0.32, 0.8708], ["C", "2i", 0.285, 0.7018, 0.425], ["C", "2i", 0.2816, 0.4516, 0.8875], ["C", "2i", 0.3444, 0.1919, 0.3234], ["C", "2i", 0.4114, 0.9127, 0.7352], ["O", "2i", 0.1406, 0.9011, 0.2061], ["O", "2i", 0.2032, 0.1828, 0.9664], ["O", "2i", 0.3441, 0.858, 0.9002]], "relaxed_in": "r²SCAN+rVV10", "starting_structure": "a measured one from the Crystallography Open Database"}, "ground_state": {"method": "r²SCAN+rVV10", "program": "dft", "energy_above_hull_meV_per_atom": 120, "magnetic_order": "ferromagnetic", "kind_of_order_is_decided_in_this_method": false}, "notes_on_the_results": {"notes": ["They are fitted to E = −Σ J e·e over pairs of unit vectors, so a positive J favours parallel spins. There are 4 couplings, out to 9.2 Å, which take in those of longer bonds. Of the couplings, 2 are too small to tell from none, and taken as none. The fit misses the energies by 0.00 meV per spin, where those energies span 0.18 meV per spin. One of the orders lies 0.18 meV per spin below the calculated order.", "All of one atom's couplings add up to: Co −0.18 meV.", "Cooled in UppASD, the model ends in a spiral or canted state, 0.18 meV per spin below this order. In that state the Co–Co pairs at 5.24 Å that are parallel in this order have a mean cosine of −1.00, and the Co–Co pairs at 8.73 Å that are parallel in this order have a mean cosine of −1.00.", "In a classical Monte Carlo (UppASD) the cooled state orders at 0.13 K, against 0.69 K in mean field. Since that state isn't the collinear order that was calculated, neither of its temperatures is given as a value. In one direction its order has next to no stiffness, since its layers or chains are hardly coupled or since couplings cancel, and a lone layer or chain of such spins never quite orders. So the Monte Carlo's figure is only an estimate: the temperature at which the order spreads across the finite sample that was simulated, or across one of its layers. Whether and where the real crystal orders would depend on its anisotropy and on quantum fluctuations, which are left out.", "The remaining notes are on the crystal's structure and ground state.", "Its volume ends 8% smaller than in the measured structure from which it began. The calculation leaves out thermal and zero-point expansion.", "The magnetic order is undecided, since the lowest states are too close to rank with confidence."]}, "run_times": {"this_property": ["r²SCAN+rVV10 single point, 14 runs (94 atoms, spin-polarised): from 19 s (16 k-points) to 39 s (18 k-points) on 16 vCPUs (Intel Xeon), summing to 6.5 min.", "UppASD, classical Heisenberg Monte Carlo temperature scan with the model's ground state (1 spin and 2 couplings per cell, supercells of some thousands of spins): 17 s on 16 vCPUs (Intel Xeon).", "Together these used 1.8 vCPU-hours."]}}